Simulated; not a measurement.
{"step": "a step that breaks F283–H284 and forms Si215–F283 and O253–H284, which the search gave in place of Si–O + HF → Si–F + H–O", "site": "one of the stack's own Si–O bonds", "place": "1.7 Å into the amorphous SiO₂ from interface 1, the Si face, (0001), of 4H-SiC under SiO₂", "stack": "SiO₂ on the polar faces of 4H-SiC", "model": "The clean cell has 282 atoms and is 11.1 × 11.1 Å in the plane. It repeats 15 Å of 4H-SiC and 11 Å of amorphous SiO₂, with no vacuum. In the plane the 4H-SiC has r²SCAN's lattice constant (a = 3.078 Å). The film is one small, fully bonded network of about 2.2 g/cm³, which stands in for the glass. Interface 1 has 11 Si–O bonds to the film, with one C adatom on three Si. Interface 2 has eight C–Si and three C–O bonds to the film. The cell is one of 48 networks that were annealed by switching bonds under a model of springs, with eight H atoms on chosen sorts of site. The learned potential PET-MAD relaxed the lowest, and r²SCAN chose among eight for a low energy, a clean gap, a small field in the channel and a usual density. The cell was aged until 47 anneals and pushes with PET-MAD proposed nothing that r²SCAN put 0.01 eV lower. r²SCAN then relaxed its atoms and its period. A real interface has many local structures, and this is only one.", "method": "Plane-wave PAW DFT in our DFT code, with waves that fade out about a cutoff of 510 eV and end at 561, the one k-point (¼, ¼, ¼) and 0.01 eV of Gaussian smearing. A model of springs sketched routes for this step, with its possible partners and the sides from which they meet. PET-MAD and another learned potential followed those, and proposed 5 routes. The meta-GGA r²SCAN took a single point at each one's top, and relaxed the ends of each, with all atoms free in a fixed lattice. It ran a climbing-image nudged elastic band of five inner images on 1 of them. The screened hybrid HSE06 then relaxed that route's ends and band again. The values in the double range-separated hybrid HISS are single points on HSE06's structures. The values in r²SCAN+rVV10 and the GGA RPBE are single points on r²SCAN's structures. The periodic images of each stage's fitted dipole are removed by this study's own model of layered dielectrics. Every functional's start, top and end were solved with a search for lower electronic states. This is one step at one site of one model, and another mechanism can be lower. The energies have no vibrations, tunnelling or temperature.", "known_errors": "Against 10 measured activation energies of H₂'s reaction with dangling bonds and of the H's loss, with zero-point terms, HSE06 was 0.35 eV off on average (16% of their size). That missed our marks, but beat predicting no change between like cases. The others' mean misses were: HISS 0.36 eV (17%), r²SCAN 0.39 eV (18%). At the Si and Ge of a channel, its barriers counted from H₂ in the gas were on average 0.33 eV too low (21%), and its energies to free an H atom 0.48 eV too high (18%). Some of the measured barriers count from H₂ dissolved in the oxide, which could move that first error by 0.1 eV (6%) either way. Those are all in Si, SiGe, SiC or SiO₂, and no other material's, passivant's or step's energy was checked. In 162 cases drawn at random, a wider search from another seed found a top over 0.1 eV lower in r²SCAN for 11, by up to 1.05 eV (65% of its barrier). In 124 cases, VASP's r²SCAN barrier on the same structures differed by 0.01 eV on average (0.9%).", "notes": ["The path was begun for the named step, so a more direct one between these ends can be much lower.", "In HSE06 and r²SCAN the step between the relaxed ends differs from its name, as Si215–O253 is bonded at both ends."], "conventions": "The reaction energy is the end's less the start's. Each is this route's own local minimum, with the reactants or the products side by side, and their lowest form can lie well under it. Atoms keep their numbers in the clean stack, but for added ones and the site's own H, which follow those, and z runs across the layers. Each near atom is given in one periodic image, so a bond may cross the cell's edge. An IAO charge is an atom's charge in our DFT code's intrinsic atomic orbitals.", "bonds_in_HSE06": {"broken": ["F283–H284"], "formed": ["Si215–F283", "O253–H284"]}, "barrier_eV": {"HSE06": 1.09, "HISS": 1.2, "r²SCAN": 1.08, "r²SCAN+rVV10": 1.08, "RPBE": 0.92}, "reverse_barrier_eV": {"HSE06": 0.19, "HISS": 0.2, "r²SCAN": 0.18, "r²SCAN+rVV10": 0.18, "RPBE": 0.19}, "reaction_energy_eV": {"HSE06": 0.91, "HISS": 1.01, "r²SCAN": 0.9, "r²SCAN+rVV10": 0.9, "RPBE": 0.73}, "eV over the neutral site alone and HF in the gas": {"start": {"HSE06": 0.57, "HISS": 0.52, "r²SCAN": 0.3, "r²SCAN+rVV10": 0.1, "RPBE": 1.01}, "top": {"HSE06": 1.67, "HISS": 1.73, "r²SCAN": 1.38, "r²SCAN+rVV10": 1.18, "RPBE": 1.93}, "end": {"HSE06": 1.48, "HISS": 1.53, "r²SCAN": 1.2, "r²SCAN+rVV10": 1.0, "RPBE": 1.74}}, "agreement_of_the_functionals": {"spread_of_the_barrier": "0.28 eV, or 26% of HSE06's barrier", "all_give_the_reaction_energy_one_sign": true}, "paths": {"HSE06": {"distance_along_it_angstrom": [0.0, 0.44, 0.91, 1.38, 1.89, 2.44, 2.73], "uncorrected_energy_eV": [0.0, 0.12, 0.36, 0.59, 1.1, 0.93, 0.92], "lengths_angstrom": {"Si215–O253": [1.62, 1.62, 1.64, 1.66, 1.74, 1.8, 1.8], "Si215–F283": [2.53, 2.52, 2.54, 2.34, 2.0, 1.75, 1.74], "O253–H284": [2.53, 2.23, 1.84, 1.54, 1.09, 0.98, 0.98], "F283–H284": [0.97, 0.95, 0.94, 0.97, 1.3, 1.78, 1.85]}}, "r²SCAN": {"distance_along_it_angstrom": [0.0, 0.4, 0.96, 1.4, 1.9, 2.35, 2.75], "uncorrected_energy_eV": [0.0, 0.09, 0.36, 0.6, 1.09, 0.93, 0.91], "lengths_angstrom": {"Si215–O253": [1.62, 1.62, 1.64, 1.67, 1.74, 1.79, 1.79], "Si215–F283": [2.54, 2.54, 2.54, 2.34, 2.02, 1.78, 1.75], "O253–H284": [2.51, 2.27, 1.82, 1.52, 1.09, 0.99, 0.99], "F283–H284": [0.98, 0.96, 0.95, 0.98, 1.33, 1.75, 1.87]}}}, "hydrogen's_vibrations_in_r²SCAN": {"moving_atoms_with_all_others_held": ["H284"], "harmonic_modes_per_cm": {"start": [809, 1079, 2839], "top": [779, 901, 2129], "end": [510, 1297, 3263]}, "note": "The top's unstable mode needs atoms that are held here, so it isn't among these, and the top's zero-point term keeps a mode too many.", "zero_point_energy_to_add_eV": {"barrier": {"H": -0.057, "D": -0.04}, "reverse_barrier": {"H": -0.078, "D": -0.055}, "reaction_energy": {"H": 0.021, "D": 0.015}}}, "rates": {"about": "Estimates as (kT/h) exp(−barrier/kT), with any zero-point term above, and with no entropy or tunnelling. They are for atoms that already lie as at that end, so the supply of a reactant isn't in them. A barrier under 0.15 eV has none, nor has a path with no top between its ends, or an end that is held or that lies over a dip. The isotope ratio is from the harmonic partition functions of the modes above. An error of 0.1 eV is a factor of 18 at 125 °C, and of 6 at 400 °C.", "forward at 125 °C": {"log10_per_second": {"HSE06": -0.2, "HISS": -1.5, "r²SCAN": 0.0, "r²SCAN+rVV10": 0.0, "RPBE": 2.0}, "spread_in_decades": 3.5, "rate_over_that_with_D_for_every_moving_H": 1.6}, "forward at 400 °C": {"log10_per_second": {"HSE06": 5.4, "HISS": 4.6, "r²SCAN": 5.5, "r²SCAN+rVV10": 5.5, "RPBE": 6.7}, "spread_in_decades": 2.1, "rate_over_that_with_D_for_every_moving_H": 1.3}}, "electrons_in_HSE06": {"gap of 4H-SiC, eV": 3.13, "start": {"iao_charges": {"F283": -0.48, "H284": 0.44, "Si215": 1.82, "O253": -0.91}}, "top": {"iao_charges": {"F283": -0.57, "H284": 0.42, "Si215": 1.81, "O253": -0.78}}, "end": {"iao_charges": {"F283": -0.59, "H284": 0.42, "Si215": 1.8, "O253": -0.73}}}, "ends_in_HSE06": {"start": [{"atom": "F283", "bonds_angstrom": {"H284": 0.967}}, {"atom": "H284", "bonds_angstrom": {"F283": 0.967}}, {"atom": "Si215", "bonds_angstrom": {"O253": 1.615, "O278": 1.616, "O250": 1.63, "O232": 1.633}, "bond_angles_degrees": [103.7, 106.6, 106.7, 110.0, 111.0, 118.3]}, {"atom": "O253", "bonds_angstrom": {"Si215": 1.615, "Si169": 1.624}, "bond_angles_degrees": [163.9]}], "end": [{"atom": "F283", "bonds_angstrom": {"Si215": 1.741}}, {"atom": "H284", "bonds_angstrom": {"O253": 0.983}}, {"atom": "Si215", "bonds_angstrom": {"O232": 1.655, "O250": 1.66, "O278": 1.676, "F283": 1.741, "O253": 1.799}}, {"atom": "O253", "bonds_angstrom": {"H284": 0.983, "Si169": 1.753, "Si215": 1.799}, "bond_angles_degrees": [96.3, 106.9, 156.8]}]}, "near_atoms_in_HSE06_angstrom": {"start": {"H284": [-1.22, 0.31, 0.59], "O253": [1.08, 0.55, -0.42], "F283": [-0.89, -0.26, 1.29], "Si215": [1.37, 0.87, 1.14], "O238": [-2.08, 1.02, -0.41], "Si169": [1.18, 0.48, -2.04], "O241": [-1.31, -2.2, -0.41], "C162": [-0.55, -0.08, -2.6], "O250": [1.62, -0.56, 1.87], "O232": [0.22, 1.87, 1.75], "Si174": [-1.03, -1.86, -2.0], "Si167": [-1.84, 1.18, -2.07], "O235": [-0.04, -2.78, 1.75], "O278": [2.71, 1.77, 1.19], "Si220": [-1.51, -2.8, 1.1], "Si218": [1.04, -1.91, 2.57], "Si219": [-3.57, 0.55, 0.19], "C164": [2.45, -0.77, -2.69], "O236": [-2.6, -2.06, 2.05], "C157": [1.63, 2.22, -2.65], "O267": [-3.43, 0.39, 1.78], "Si199": [-0.37, 2.38, 3.16], "O254": [0.35, -1.46, 3.95], "Si217": [-3.11, -0.78, 2.9], "O239": [-2.04, -0.41, 4.09], "Si200": [3.72, 2.25, 2.36]}, "top, those over 0.1 Å from the start": {"H284": [0.0, 0.0, 0.0], "O253": [0.91, 0.46, -0.39], "F283": [-0.49, -0.2, 1.18], "Si215": [1.23, 0.8, 1.29], "O238": [-2.06, 1.12, -0.46], "O250": [1.74, -0.6, 1.97], "O232": [0.25, 1.96, 1.88], "O278": [2.61, 1.68, 1.15], "Si219": [-3.46, 0.58, 0.19], "O236": [-2.5, -1.99, 2.04], "Si199": [-0.41, 2.43, 3.27], "Si200": [3.64, 2.18, 2.3]}, "end, those over 0.1 Å from the start": {"H284": [-0.15, 0.29, -0.3], "O253": [0.81, 0.51, -0.39], "F283": [-0.42, -0.05, 1.5], "Si215": [1.12, 0.76, 1.36], "O238": [-2.0, 1.04, -0.46], "O241": [-1.22, -2.11, -0.39], "O250": [1.79, -0.64, 1.94], "O232": [0.34, 2.11, 1.92], "O278": [2.56, 1.59, 1.13], "Si219": [-3.43, 0.57, 0.19], "O236": [-2.48, -1.98, 2.04], "O267": [-3.33, 0.43, 1.78], "Si199": [-0.41, 2.47, 3.29], "Si200": [3.58, 2.13, 2.26]}}, "run_times": ["r²SCAN relaxation in our DFT code (282 atoms): 48 s on 16 vCPUs (AMD EPYC).", "r²SCAN single point with a search for lower states in our DFT code, 4 runs (282 to 284 atoms): 100 to 532 s each on 16 vCPUs (AMD EPYC, Intel Xeon, Intel Xeon 6975P-C).", "sketches of the reaction's routes from a model of springs: 6 s on 2 vCPUs (AMD EPYC).", "searches for saddles and their ends with a learned potential, and not DFT (284 atoms): 42 s on one shared H100.", "r²SCAN single point in our DFT code, 5 runs (284 atoms): 43 to 104 s each on 16 vCPUs (AMD EPYC, Intel Xeon).", "r²SCAN relaxation of a reaction's end in our DFT code, 10 runs (284 atoms): 71 to 257 s each on 16 vCPUs (AMD EPYC, AMD EPYC 9755, Intel Xeon).", "search of the reaction's routes with the learned potential PET-MAD (284 atoms): 1,336 s on 16 vCPUs (AMD EPYC).", "r²SCAN elastic band in our DFT code (284 atoms): 469 s on 16 vCPUs (Intel Xeon).", "HSE06 relaxation in our DFT code (282 atoms): 221 s on 16 vCPUs (AMD EPYC).", "HSE06 single point with a search for lower states in our DFT code (282 atoms): 29 s on one H200.", "HSE06 relaxation of a reaction's end in our DFT code, 2 runs (284 atoms): 204 to 386 s each on 16 vCPUs (AMD EPYC, Intel Xeon).", "HSE06 elastic band in our DFT code (284 atoms): 1,641 s on 32 vCPUs (AMD EPYC).", "HSE06 single point with a search for lower states in our DFT code, 3 runs (284 atoms): 644 to 866 s each on 32 vCPUs (AMD EPYC, Intel Xeon).", "HISS single point with a search for lower states in our DFT code, 3 runs (284 atoms): 634 to 1,465 s each on 32 vCPUs (Intel Xeon).", "HISS single point with a search for lower states in our DFT code (282 atoms): 53 s on one H200.", "RPBE single point with a search for lower states in our DFT code, 4 runs (282 to 284 atoms): 69 to 211 s each on 16 vCPUs (AMD EPYC, AMD EPYC 9755, Intel Xeon).", "r²SCAN+rVV10 single point with a search for lower states in our DFT code, 4 runs (282 to 284 atoms): 80 to 131 s each on 16 vCPUs (AMD EPYC).", "r²SCAN displacements of hydrogen in our DFT code, 3 runs (284 atoms): 132 to 256 s each on 16 vCPUs (AMD EPYC, AMD EPYC 9755, Intel Xeon)."]}